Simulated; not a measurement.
{"formula": "Sr2Ir7In12", "space_group": "P-6", "property": "Mössbauer parameters", "of": {"nucleus": "193Ir"}, "method": {"name": "r²SCAN", "program": "dft", "known_error": "These runs use's own PAW data, which differ from the ground state's."}, "notes": ["Spin–orbit coupling is left out, which can move the gradients at and beside Ir and In. In our tests it moved some heavy elements' by next to nothing, and Bi's in Bi₂Se₃ by over half."], "values": {"sites": {"Ir1": {"isomer_shift_mm_per_s": -0.49, "quadrupole_splitting_mm_per_s": 0.52, "Vzz_1e21_V_per_m2": 3.36, "asymmetry": 0, "Vzz_axis": "along c"}, "Ir2": {"isomer_shift_mm_per_s": 0.04, "quadrupole_splitting_mm_per_s": -1.6, "Vzz_1e21_V_per_m2": -10.2, "asymmetry": 0.35, "Vzz_axis": "at right angles to c (towards a neighbouring In)"}, "Ir3": {"isomer_shift_mm_per_s": 0.22, "quadrupole_splitting_mm_per_s": -2.56, "Vzz_1e21_V_per_m2": -16.2, "asymmetry": 0.41, "Vzz_axis": "at right angles to c (towards a neighbouring In)"}}, "mean_isomer_shift_mm_per_s": 0.04}, "structure": {"cell": {"a": 10.927, "c": 4.284}, "sites": [["Sr", "1a", 0, 0, 0], ["Sr", "1d", "1/3", "2/3", 0.5], ["Ir", "1e", "2/3", "1/3", 0], ["Ir", "3j", 0.043, 0.448, 0], ["Ir", "3k", 0.2537, 0.2307, 0.5], ["In", "3j", 0.1334, 0.7311, 0], ["In", "3j", 0.3831, 0.1937, 0], ["In", "3k", 0.0326, 0.2758, 0.5], ["In", "3k", 0.5414, 0.4231, 0.5]], "relaxed_in": "r²SCAN", "starting_structure": "a calculated one from the Alexandria database"}, "ground_state": {"method": "r²SCAN", "program": "dft", "energy_above_hull_meV_per_atom": 31, "magnetic_order": "none"}, "notes_on_the_results": {"notes": ["The parameters are for atoms at rest. Velocities are for the γ ray of 73 keV. The splitting has the sign of eQVzz, for the ground level's tabulated quadrupole moment Q of +751 mb (Stone, IAEA, INDC(NDS)-0833, 2021). A site's number counts its element's sites in the structure's order.", "By Löwdin's projections in the DFT code, Ir1's d orbitals hold 8.25 electrons, and dxy + dx²−y² − (dxz + dyz)/2 − dz² is −0.08, with z along the axis of Vzz; Ir2's d orbitals hold 8.27 electrons, and dxy + dx²−y² − (dxz + dyz)/2 − dz² is −0.02, with z along the axis of Vzz; Ir3's d orbitals hold 8.31 electrons, and dxy + dx²−y² − (dxz + dyz)/2 − dz² is +0.07, with z along the axis of Vzz. These counts move charge from anions to cations, so they compare only between sites with like neighbours, and to about 0.03 electron. A positive imbalance makes Vzz more positive, but uneven p orbitals, which aren't counted, often outweigh it.", "The isomer shift is against Ir metal, from the density at the nucleus by a straight line that is fitted to the measured shifts of 7 sites. So few sites make the known error itself unsure, and five of them are complex ions, which we calculated in salts of our own choice."]}, "run_times": {"this_property": ["r²SCAN single point with electric field gradients (21 atoms, 540 k-points): 4.3 min on 4 vCPUs (Intel Xeon).", "r²SCAN single point with electric field gradients on a coarser k-mesh as a check (21 atoms, 300 k-points): 2.8 min on 4 vCPUs (Intel Xeon).", "r²SCAN single point (21 atoms, 300 k-points): 68 s on 16 vCPUs (Intel Xeon).", "Together these used 47 vCPU-minutes."]}}